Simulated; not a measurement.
{"title": "A matched pair for the selective deposition of HfO₂: Hf(OiPr)₄, with no inhibitor, on W(110) and on Si₃N₄", "precursor": "Hf(OiPr)₄ [tetraisopropoxohafnium]", "series": ["Selective deposition: each precursor, with no inhibitor, on two surfaces. The first is bare W(110), and the second is amorphous Si₃N₄ with 4.3 NH₂ and 4.3 NH per nm²"], "method": "Plane-wave PAW DFT, on periodic slabs. Learned potentials quenched any glass and proposed the poses and paths, and r²SCAN+rVV10 refined the lowest, so it gives the structures, bond lengths and charges. The other functionals' energies are single points on those structures, with hybrids only where the slab has a gap. A lower pose or path may exist, and only a few sorts of first reaction were searched.", "known_errors": "Such calculations failed our test of whether they predict a measured selectivity. A kinetic rule, which we fixed beforehand, turned their energies into a call of growth on one surface, on the other, or with no selectivity. It was right for 22 of 50 published cases (44%), where always saying “no selectivity” is right for 25. Of the 25 selective cases it got 6 and had 3 backwards, and it called 9 of the other 25 selective. Where all the functionals agreed it was right for 19 of 38. On 24 further cases it got 11, as does that same guess. This tests the slabs, the energies and that rule together, and says nothing of any one energy's accuracy. The simpler comparisons of rates that are given here weren't tested themselves, and neither they nor the methods' agreement should be read as a forecast of whether or where a film grows. Each surface is one small, ideal patch, which is taken to stay as it is. A rate is that of the most reactive site that was found, however scarce, so a face with few such sites can seem as reactive as one with many. Steps, grain boundaries, dirt, later reactions, the precursor's decomposition in the gas and the growth of nuclei are left out, so a ratio of first steps' rates isn't a film's selectivity. This method's transition states missed our check against measurements: r²SCAN+rVV10 put 18 of 19, mostly of small molecules on silicon and metals, lower against the gas than experiments do, and was off by 0.38 eV on average (76% of their mean size, or 3.7 decades in a rate at 250 °C), and rev-vdW-DF2 by 0.30 eV (59%). A second check judged r²SCAN+rVV10's mean errors by pass marks that we fixed beforehand. Its measurements are mostly of small molecules, and its desorptions mostly of weakly bound ones, near 200 K. The 55 free-energy barriers to desorption from metals were 22% off, mostly too high, which passes, but is no better than guessing one value for all (rev-vdW-DF2 was 30% off, mostly too low, and misses). Without Au and Ag r²SCAN+rVV10's error is 32%, which would miss. The 31 on bare oxides and graphite were 18% off, which passes (rev-vdW-DF2 was 29% off, and misses). The 20 prefactors of desorption were 1.5 decades off, mostly too high, which only just passes, but is no better than guessing one value for all. The 16 free-energy barriers to a first reaction on metals were 26% off, mostly too low, which misses (rev-vdW-DF2 was 26% off, mostly too low, and misses). The 14 free-energy barriers to a layer's decomposition on metals were 51% off, mostly too high, which misses, and is no better than guessing one value for all (rev-vdW-DF2 was 50% off, and misses). The worst was four times too high, in a perfect layer that left its fragments no free site, and 3 more layers gave no value. The 10 chances that a precursor reacts at a collision were 4.2 decades off, too high in 8, which misses, and is no better than guessing one value for all (rev-vdW-DF2 was 4.0 decades off, too high in 8, and misses). About half of those references are our estimates from the dose that saturates a face, whereas the calculation is for its best site. The 12 chances that H₂ or CH₄ reacts at a collision with a metal were 1.6 decades off, too high in 12, which passes (rev-vdW-DF2 was 1.0 decades off, too high in 10, and passes). The 43 full layers' densities were 27% off, which misses. On metals the outcome was right for 42 of 43 molecules that react on heating, and 18 of 27 that leave whole, which misses. Another 5 of its slowest cases hadn't ended. No rate was checked for a precursor of Mo, Ru or Hf, on a native oxide, or for any precursor on a layer. The Si₃N₄ slab isn't in its lowest form. The values here count from the slab as it was prepared, unless they say otherwise.", "definitions": "Energies are electronic ones, in eV, with no zero-point term. A binding energy, a top and a reaction energy count from the surface and the molecule apart, and are negative where they lie lower. A reaction's top is its highest saddle, or what stands in for one, and its products may lie higher still. Its barrier is that top above the whole molecule's bound state, as it's given. No barrier was searched between that state and the gas or a path's start, so the desorption barrier is taken as the binding's size. A reaction's values are those of the site where its path was followed, and its product may lie lower at another. A table of the fastest reaction's rates takes each method's own fastest at each temperature. A star marks what is bound to the surface, and ·H a molecule or ligand that has taken up a hydrogen.", "rates": {"about": "Rates are by transition-state theory, from each named method's energies on r²SCAN+rVV10's structures, with a value for each temperature. The spread is the range of the methods' logarithms. rev-vdW-DF2 and optB88-vdW are close kin, so their agreement shows little. Gases are ideal, with their translation, rigid rotation, symmetry number and spin. Calculated vibrations are r²SCAN+rVV10's harmonic ones, of the whole molecule and of the surface's light atoms that it engages. A small imaginary one counts as real, and any under 50 cm⁻¹ is raised to that. Estimated vibrations come from a rule of ours, which turns a gas's rigid motions into soft vibrations and is fitted to calculated ones, so their prefactors are only typical ones. On 919 calculated states, most of them outside that fit, it misses the free energy's thermal part by 12% on average (about 13-fold in a rate at 280 °C), and by far more with bulky ligands, so it's shifted to match a like calculated state where there is one. Every site is taken to cover 0.2 nm², to match the calculated one, to ignore its neighbours and to trap each molecule that strikes it while it's empty. Desorption follows from that by detailed balance. “At once” marks a constant over kT/h, about 10¹³ s⁻¹, where this theory fails and no spread is given. A reaction's rate is how fast an unreacted site is converted for good, if that were its only reaction. A product can fall back until its by-product leaves, or until a further step uses it up, which is assumed to take a second. Only the time that a site spends unreacted is counted, so a rate can exceed that step's. An H atom that splits off an arriving molecule on a metal is assumed not to return. The rate includes the wait for a molecule, so it can't exceed the collisions, and methods that all reach that limit may still differ on the barrier. Tunnelling, other conformers and a weakly bound molecule's free gliding are left out, so the spread isn't the whole error. These are single steps on an ideal face, and not rates of growth.", "celsius": [150, 250, 350], "pressures_Pa": {"precursor": 10}}, "surfaces": {"W(110)": {"is": "bare W(110)", "work_function_eV": {"r²SCAN+rVV10": 4.99}}, "Si₃N₄": {"is": "amorphous Si₃N₄ with 4.3 NH₂ and 4.3 NH per nm²", "note": "This is one patch of 1.2 nm² of one glass, whose sites differ from each other and from other patches'. Its top has tetrahedra that share an edge, which may be unusually reactive.", "slab's_band_edges_from_the_vacuum_eV": {"r²SCAN+rVV10": {"highest_filled": -4.53, "lowest_empty": -0.76}, "HSE06-D3(BJ)": {"highest_filled": -5.15, "lowest_empty": -0.75}}}}, "precursor_on_the_clean_surfaces": {"W(110)": {"cell": "1.48 nm², 84 atoms before the gas, 3×3 k-points and 540 eV", "whole_molecule": {"held_by": "4 bonds between its Hf and the face's W and 3 bonds between its O and the face's W", "shortest_distances_Å": {"its Hf to the face's W": 2.79, "its O to the face's W": 2.07}, "its_most_stretched_bond": "Hf–O, by 13%", "bader_charge_of_the_bound_molecule_e": -0.53, "binding_energy_eV": {"r²SCAN+rVV10": -4.01, "rev-vdW-DF2": -3.39, "optB88-vdW": -3.57, "spread": "0.62 eV (15%)"}, "vibrations": "calculated", "desorption": {"log10_prefactor_per_second_at_250_C": 23.0, "log10_rate_constant_per_second": {"r²SCAN+rVV10": [-24.8, -15.6, -9.5], "rev-vdW-DF2": [-17.4, -9.7, -4.5], "optB88-vdW": [-19.6, -11.4, -5.9], "spread": [7.4, 5.9, 5.0]}}}, "fastest_reaction_by_r²SCAN+rVV10_at_250_C": {"equation": "Hf(OiPr)₄ → C₁₂H₂₇HfO₄* + H*, by C–H scission", "sort": "scission of one of its C–H bonds", "lengths_at_its_top_Å": {"C–H, parting": 1.47}, "bader_charge_of_the_gas's_atoms_at_its_end_e": -1.52, "barrier_eV": {"r²SCAN+rVV10": 0.65, "rev-vdW-DF2": 0.62, "optB88-vdW": 0.7, "spread": "0.08 eV (12%)"}, "top_eV": {"r²SCAN+rVV10": -3.35, "rev-vdW-DF2": -2.77, "optB88-vdW": -2.87, "spread": "0.58 eV (17%)"}, "reaction_energy_eV": {"r²SCAN+rVV10": -4.68, "rev-vdW-DF2": -3.93, "optB88-vdW": -4.0, "spread": "0.75 eV (16%)"}, "vibrations": "calculated and estimated", "log10_prefactor_per_second_at_250_C": 12.7}, "log10_rate_of_the_fastest_reaction_per_site_per_second": {"r²SCAN+rVV10": [4.1, 4.1, 4.0], "rev-vdW-DF2": [4.1, 4.1, 4.0], "optB88-vdW": [4.1, 4.1, 4.0], "spread": [0.0, 0.0, 0.0]}, "other_reactions": [{"equation": "Hf(OiPr)₄ → Hf(OiPr)₃* + OiPr*", "doubts": ["Some of these results are doubtful; see the notes after them."], "r²SCAN+rVV10": {"top_eV": -3.48, "reaction_energy_eV": -3.89}, "notes_on_the_results": {"doubts": ["At 250 °C its product mostly falls back.", "A path with a saddle 0.23 eV lower was passed over, for its poorer product or its other stages.", "Its reaction energy is that of a lower form of the product, to which no way was calculated."]}}]}, "Si₃N₄": {"cell": "2.33 nm², 210 atoms before the gas, 1×1 k-points and 540 eV", "whole_molecule": {"held_by": "1 bond between its O and the face's Si, 2 bonds between its Hf and the face's N and 1 hydrogen bond between its O and the face's H", "shortest_distances_Å": {"its O to the face's Si": 1.83, "its Hf to the face's N": 2.28, "its O to the face's H": 2.21}, "its_most_stretched_bond": "Hf–O, by 18%", "bader_charge_of_the_bound_molecule_e": -0.16, "binding_energy_eV": {"r²SCAN+rVV10": -2.09, "rev-vdW-DF2": -1.73, "optB88-vdW": -2.18, "HSE06-D3(BJ)": -2.15, "ωB97M-V": -2.31, "spread": "0.58 eV (28%)"}, "vibrations": "calculated", "desorption": {"log10_prefactor_per_second_at_250_C": 23.4, "log10_rate_constant_per_second": {"r²SCAN+rVV10": [-0.1, 4.4, 7.4], "rev-vdW-DF2": [4.2, 7.9, 10.4], "optB88-vdW": [-1.2, 3.6, 6.7], "HSE06-D3(BJ)": [-0.8, 3.9, 7.0], "ωB97M-V": [-2.8, 2.3, 5.7], "spread": [7.0, 5.6, 4.7]}}}, "fastest_reaction_by_r²SCAN+rVV10_at_250_C": {"equation": "N–H* + Hf(OiPr)₄ → N–Hf(OiPr)₃* + iPrOH", "sort": "exchange of its OiPr with the face's N–H", "lengths_at_its_top_Å": {"N–H, parting": 1.36, "H–O, forming": 1.16, "Hf–N, forming": 2.28}, "barrier_eV": {"r²SCAN+rVV10": 0.91, "rev-vdW-DF2": 0.85, "optB88-vdW": 0.91, "HSE06-D3(BJ)": 0.93, "ωB97M-V": 1.09, "spread": "0.24 eV (26%)"}, "top_eV": {"r²SCAN+rVV10": -1.19, "rev-vdW-DF2": -0.87, "optB88-vdW": -1.27, "HSE06-D3(BJ)": -1.22, "ωB97M-V": -1.22, "spread": "0.40 eV (34%)"}, "reaction_energy_with_the_by_product_in_the_gas_eV": {"r²SCAN+rVV10": -0.59, "rev-vdW-DF2": -0.42, "optB88-vdW": -0.68, "HSE06-D3(BJ)": -0.76, "ωB97M-V": -0.69, "spread": "0.34 eV (58%)"}, "desorption_barrier_of_the_by_product_eV": {"r²SCAN+rVV10": 0.69, "rev-vdW-DF2": 0.52, "optB88-vdW": 0.68, "HSE06-D3(BJ)": 0.57, "ωB97M-V": 0.71, "spread": "0.19 eV (28%)"}, "vibrations": "calculated", "log10_prefactor_per_second_at_250_C": 13.4}, "log10_rate_of_the_fastest_reaction_per_site_per_second": {"r²SCAN+rVV10": [3.1, 4.0, 3.5], "rev-vdW-DF2": [3.9, 2.5, 1.1], "optB88-vdW": [3.1, 4.0, 3.8], "HSE06-D3(BJ)": [3.6, 4.0, 3.6], "ωB97M-V": [1.5, 3.7, 3.6], "spread": [2.4, 1.5, 2.7]}}}, "comparison": {"about": "These are calculated steps on ideal slabs, and no forecast of whether or where a film grows, even where the methods agree. A rule that we built on such steps called 22 of 50 published cases of selective deposition rightly (44%), where always saying “no selectivity” gets 25. What follows comes from the same states as the rates above. The precursor's uptake is how often an empty site gains it for at least a second. Where the bound molecule stays that long, every collision is assumed to count, less any that a calculated saddle before that state turns back. Otherwise it's the collisions times the chance of its likeliest reaction that leaves its central atom there. It has a range where a product can fall back or carry that atom off, or where the whole molecule, if it ignored its neighbours, would fill most sites but leaves within a second, as the further step that uses that state up takes a second or no time. Where r²SCAN+rVV10 has a by-product leave within that second, its calculated exit is the further step, and gives no range.", "log10_of_the_precursor's_uptake_on_W(110)_over_that_on_Si₃N₄": {"r²SCAN+rVV10": [0.0, 0.0, 0.5], "rev-vdW-DF2": [0.1, 1.6, 2.9], "optB88-vdW": [0.0, 0.0, 0.2], "spread": [0.1, 1.6, 2.7]}, "at_250_C": "By r²SCAN+rVV10, on W(110) the precursor binds by 4.0 eV and stays, and is assumed to be taken up at every collision, which is an upper limit, as any barrier on its way in is left out. On Si₃N₄ the precursor is taken up by reacting (N–H* + Hf(OiPr)₄ → N–Hf(OiPr)₃* + iPrOH), at about 10^4 s⁻¹. Its calculated uptake is within tenfold on the two by r²SCAN+rVV10 and optB88-vdW, but at least tenfold faster on W(110) by rev-vdW-DF2. It's over 1 s⁻¹ on both by all 3 methods."}, "run_times": {"about": "Measured hours of all the calculations that this pair draws on, most of which other records share. A card is a GPU.", "programs": ["dft", "dft", "PET-MAD-S 1.6.0", "dft-python", "simple-dftd3 1.7"], "r²SCAN+rVV10": {"core_hours": 1550.58}, "rev-vdW-DF2": {"core_hours": 43.62}, "optB88-vdW": {"core_hours": 42.24}, "HSE06-D3(BJ)": {"core_hours": 19.43, "card_hours": 0.01}, "ωB97M-V": {"core_hours": 115.77, "card_hours": 0.02}, "searches, and other runs": {"core_hours": 180.78, "card_hours": 0.1}}}